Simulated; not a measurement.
{"material": "amorphous Sn₅₇Ga₂₀In₁₇Zn₆ oxide", "family": "amorphous oxide semiconductors", "design": {"base": "Sn", "second": "Zn", "second_percent": 6, "third": "Ga", "third_percent": 20, "fourth": "In", "fourth_percent": 17}, "nominal_atomic_percent": {"Ga": 7.26, "In": 6.17, "O": 63.7, "Sn": 20.69, "Zn": 2.18}, "method": "One cell of this glass, which learned potentials quenched from the melt and DFT then relaxed. One cell's values scatter about the glass's. Springs kept the hot anions from pairing. So fast a quench leaves more disorder than a real glass has, and the composition may really crystallise or unmix. VASP then calculated the cells in r²SCAN+rVV10 at one k-point, without spin. A cell counts as relaxed if no force is over 0.15 eV/Å. A learned potential proposes how the ions follow a strain or a field, and directions in which it slides are pinned. That can leave one cell's modulus a fifth too high. The moduli are Voigt's averages, an upper bound. Neighbours are counted within 1.32 times the cation's usual distance to its three nearest anions, and their means are over the cations. The mean bond length averages each kind of bond's median. The formation energy is from the elements' crystals and molecules, whose runs had their own cutoff and k-meshes, with no correction. The electrons' responses are plain r²SCAN's. ε∞ is from our DFT code, by perturbation theory on a 3×3×3 mesh, with the cells as VASP had relaxed them. The ions' part of κ is VASP's, with Born charges from a finite field at one k-point. The spectrum is VASP's, of independent electrons on a 3×3×3 mesh, with the empty bands raised by HSE06's shift. Tauc's line is fitted where α is 30,000 to 200,000 per cm, and no gap is given where it ends well below the cells' lowest transitions. The index is at 633 nm, from our DFT code's ε∞, with that spectrum's dispersion.", "check_against_measurements": {"summary": "Against measurements on dense films and bulk glasses of oxides and oxynitrides, this method's mean error, and its root-mean-square error in a change, were: density 1% low and 5% (45 cases); Young's modulus 18% low and 21% (29 cases); index 1% high and 3% (34 cases); dielectric constant κ 3% low and 37% (76 cases); Tauc gap 13% low and 23% (31 cases, and 1 with no value). Over amorphous materials of all sorts, they were 1% high and 2% for 50 bond lengths, and 1% high and 13% for 53 coordination numbers. No formation energy or thermal conductivity was compared. Those cases had ε∞ from VASP's finite field at one k-point, so the index and κ with our DFT code's ε∞ haven't been compared with measurements.", "properties": {"density": {"bar": "met", "least_change_taken_as_resolved": "12%"}, "Young's modulus": {"bar": "missed, with an error in a change of 21% (23% among films), against a bar of 11% and 64% for predicting no change", "least_change_taken_as_resolved": "26%"}, "refractive index": {"bar": "missed, with an error in a change of 4.1% among films, against a bar of 3.5% and 19% for predicting no change", "least_change_taken_as_resolved": "7%"}, "dielectric constant κ": {"bar": "missed, with an error in a change of 37% (45% among films), against a bar of 15% and 90% for predicting no change", "least_change_taken_as_resolved": "57%"}, "mean bond length": {"bar": "missed, with an error in a change of 2.7% among films, against a bar of 2% and 22% for predicting no change", "least_change_taken_as_resolved": "4%"}, "mean coordination number": {"bar": "missed, with an error in a change of 13% (15% among films), against a bar of 10% and 69% for predicting no change", "least_change_taken_as_resolved": "17%"}}}, "atoms_in_the_cell": {"Ga": 6, "In": 6, "O": 63, "Sn": 21, "Zn": 3}, "density_g_per_cm3": 6.62, "youngs_modulus_gpa": 133.526, "mean_coordination": 5.833, "mean_bond_length_angstrom": 2.066, "formation_energy_ev_per_atom": -1.809, "static_dielectric_constant": 15.844, "refractive_index": 2.133, "bulk_modulus_gpa": 117.206, "shear_modulus_gpa": 50.959, "electronic_dielectric_constant": 4.331, "hse06_gap_between_levels_at_gamma_ev": 2.372, "failures": [], "structure_from_the_learned_potential": {"cubic_cell_side_angstrom": 10.651, "positions_angstrom": {"Ga": [[2.803, 6.893, 5.557], [9.791, 4.212, 9.636], [6.734, 3.681, 8.263], [3.954, 2.708, 1.031], [0.476, 5.883, 3.811], [2.157, 9.871, 4.416]], "In": [[6.348, 9.737, 4.364], [8.577, 3.405, 5.725], [4.342, 10.473, 1.745], [4.128, 4.874, 3.498], [9.684, 0.532, 4.428], [1.579, 4.622, 0.835]], "O": [[2.024, 8.018, 4.103], [5.45, 4.218, 9.592], [7.365, 5.018, 6.92], [5.403, 3.507, 4.428], [10.474, 6.019, 10.225], [8.204, 9.978, 5.349], [8.35, 2.068, 3.968], [3.564, 8.733, 0.728], [1.039, 6.318, 1.931], [7.276, 7.603, 8.058], [7.178, 8.297, 2.729], [7.558, 3.002, 1.663], [0.615, 8.669, 1.009], [4.537, 6.326, 5.284], [4.396, 1.676, 2.582], [6.162, 9.549, 0.107], [4.654, 9.013, 3.226], [0.609, 10.216, 5.367], [0.149, 1.607, 2.748], [8.382, 5.628, 1.572], [2.654, 2.879, 5.156], [2.762, 3.655, 2.234], [5.202, 3.968, 1.581], [8.543, 8.245, 0.219], [2.511, 5.696, 9.81], [7.714, 7.172, 5.45], [2.7, 3.119, 10.299], [10.462, 4.942, 7.984], [9.453, 10.0, 2.631], [9.782, 7.137, 3.256], [9.162, 0.422, 0.198], [2.544, 8.525, 6.533], [3.471, 0.179, 5.263], [7.901, 2.436, 7.42], [1.298, 8.387, 8.911], [4.87, 6.557, 8.195], [5.946, 6.669, 0.338], [10.34, 2.394, 8.979], [4.272, 1.049, 10.646], [4.95, 3.683, 7.174], [3.62, 6.518, 2.202], [8.369, 4.552, 4.018], [1.518, 0.461, 10.567], [0.317, 4.132, 3.242], [5.642, 8.812, 6.203], [7.288, 10.334, 8.406], [2.086, 10.203, 2.575], [2.246, 3.286, 7.807], [6.634, 0.251, 2.404], [6.942, 1.94, 9.714], [4.485, 9.354, 8.848], [9.974, 7.927, 7.15], [10.53, 5.539, 5.554], [10.52, 2.637, 5.75], [9.74, 10.482, 7.78], [5.942, 1.094, 4.909], [4.757, 0.986, 7.51], [2.298, 5.791, 7.135], [7.977, 4.429, 9.62], [2.197, 5.415, 4.546], [10.368, 3.604, 0.673], [2.143, 0.159, 8.008], [6.061, 5.931, 3.093]], "Sn": [[0.757, 9.462, 7.256], [1.645, 1.847, 9.1], [8.696, 1.179, 8.936], [1.219, 4.081, 6.181], [4.474, 2.213, 5.779], [1.016, 6.46, 8.648], [6.339, 2.182, 3.161], [3.762, 4.683, 8.541], [5.867, 7.915, 9.456], [9.341, 3.363, 2.493], [4.038, 9.84, 6.904], [5.351, 7.489, 2.097], [6.062, 6.624, 6.512], [0.267, 0.043, 1.409], [6.763, 4.667, 0.579], [2.224, 7.996, 2.08], [9.852, 7.12, 1.141], [5.642, 0.503, 9.321], [7.909, 9.787, 1.292], [8.269, 9.114, 7.117], [7.928, 6.432, 3.556]], "Zn": [[2.56, 9.515, 9.874], [9.123, 6.133, 6.726], [1.653, 2.657, 3.492]]}}, "structure_relaxed_by_dft": {"cubic_cell_side_angstrom": 10.641, "positions_angstrom": {"Ga": [[2.798, 6.887, 5.554], [9.781, 4.209, 9.62], [6.713, 3.673, 8.253], [3.959, 2.708, 1.029], [0.474, 5.891, 3.805], [2.163, 9.866, 4.404]], "In": [[6.343, 9.725, 4.368], [8.558, 3.404, 5.714], [4.334, 10.464, 1.751], [4.123, 4.864, 3.509], [9.681, 0.538, 4.431], [1.59, 4.62, 0.839]], "O": [[2.01, 8.006, 4.093], [5.426, 4.2, 9.601], [7.354, 5.012, 6.909], [5.416, 3.507, 4.434], [10.438, 6.033, 10.193], [8.203, 9.967, 5.348], [8.342, 2.067, 3.959], [3.58, 8.705, 0.729], [1.032, 6.315, 1.918], [7.266, 7.593, 8.062], [7.167, 8.297, 2.722], [7.563, 2.991, 1.649], [0.617, 8.663, 1.0], [4.531, 6.31, 5.287], [4.386, 1.672, 2.596], [6.155, 9.536, 0.106], [4.639, 9.0, 3.239], [0.615, 10.212, 5.363], [0.159, 1.607, 2.736], [8.368, 5.629, 1.564], [2.658, 2.877, 5.157], [2.767, 3.656, 2.233], [5.219, 3.954, 1.604], [8.531, 8.247, 0.212], [2.497, 5.702, 9.803], [7.702, 7.181, 5.448], [2.706, 3.122, 10.279], [10.462, 4.922, 7.968], [9.444, 9.994, 2.63], [9.765, 7.141, 3.248], [9.16, 0.417, 0.189], [2.534, 8.525, 6.519], [3.485, 0.184, 5.251], [7.896, 2.43, 7.411], [1.3, 8.386, 8.902], [4.861, 6.54, 8.198], [5.939, 6.653, 0.342], [10.335, 2.383, 8.982], [4.269, 1.048, 10.639], [4.945, 3.684, 7.171], [3.612, 6.499, 2.198], [8.367, 4.553, 4.005], [1.524, 0.461, 10.552], [0.322, 4.131, 3.238], [5.62, 8.797, 6.203], [7.277, 10.323, 8.385], [2.094, 10.197, 2.56], [2.242, 3.29, 7.799], [6.618, 0.256, 2.395], [6.938, 1.932, 9.717], [4.473, 9.337, 8.84], [9.971, 7.911, 7.145], [10.517, 5.535, 5.55], [10.504, 2.627, 5.743], [9.731, 10.466, 7.775], [5.955, 1.093, 4.913], [4.75, 0.998, 7.514], [2.296, 5.797, 7.131], [7.964, 4.427, 9.598], [2.193, 5.405, 4.538], [10.366, 3.613, 0.673], [2.144, 0.165, 7.983], [6.047, 5.937, 3.112]], "Sn": [[0.754, 9.455, 7.25], [1.652, 1.844, 9.086], [8.686, 1.178, 8.922], [1.215, 4.075, 6.169], [4.48, 2.208, 5.773], [1.007, 6.462, 8.632], [6.334, 2.183, 3.155], [3.75, 4.68, 8.54], [5.851, 7.901, 9.452], [9.341, 3.354, 2.488], [4.027, 9.84, 6.903], [5.339, 7.482, 2.094], [6.053, 6.617, 6.51], [0.268, 0.041, 1.4], [6.764, 4.656, 0.574], [2.224, 7.983, 2.073], [9.836, 7.116, 1.131], [5.637, 0.498, 9.314], [7.901, 9.787, 1.292], [8.262, 9.095, 7.109], [7.917, 6.435, 3.555]], "Zn": [[2.564, 9.5, 9.873], [9.111, 6.114, 6.735], [1.662, 2.65, 3.488]]}}, "run_times": ["r²SCAN response to a field in our DFT code, 4 runs (99 to 102 atoms): 28 to 37 s each on one H100."]}